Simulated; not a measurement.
{"formula": "NaLi2Sc3S6", "space_group": "C2/m", "property": "relaxed structure and formation energy", "method": {"name": "r²SCAN", "program": "dft", "known_error": "On compounds other than oxides and halides in our tests, it missed measured formation enthalpies by 0.06 eV per atom and volumes by 1.6% on average. Its competing phases and elements may have used any of our builds. Put on one zero, their energies agreed within 0.13 meV per atom in nine of ten, but about one magnetic run in fifty ended in another state."}, "notes": ["A learned potential took the relaxation's first steps, and DFT finished it. No distortion of lower symmetry was looked for, except any that an order of spins or orbitals brings, so the crystal may be unstable against one.", "The hull is built from a list of measured and predicted phases of these elements, in the same method. Most of those were relaxed by a learned potential and then loosely by DFT, which in a few left the potential's cell as it was.", "In our tests the cohesive energies of 22 transition metals missed by 0.4 eV per atom on average, and a compound carries its elements' errors in proportion.", "A label such as Sc1 counts that element's sites, in the structure's order.", "Our list of phases has no other structure of this formula, so none was compared.", "The gap in r²SCAN is typically 20 to 30% too narrow, by our tests."], "values": {"formation_energy_eV_per_atom": -2.011, "energy_above_hull_meV_per_atom": 10, "cohesive_energy_eV_per_atom": 4.85, "band_gap_eV": 1.95, "gap_is_direct": false, "least_direct_gap_eV": 2.12, "density_g_per_cm3": 2.69, "volume_Å3_per_atom": 18.75, "magnetic_order": "none", "dimensions_of_bonding": 3, "is_polar": false, "nearest_neighbours_Å": {"Sc–S": 2.56, "Li–S": 2.67, "Na–S": 2.76}, "neighbours": {"Na": "6 S at 2.76 Å [NaS₆ octahedron, angles 85 to 95°]", "Li": "6 S at 2.67 to 2.77 Å [LiS₆ octahedron, angles 85 to 94°]", "Sc1 and Sc2": "6 S at 2.56 to 2.61 Å [ScS₆ octahedron, angles 87 to 93°]", "S1": "3 Sc (2 at 2.60 and 1 at 2.61 Å) and 3 Li (1 at 2.67 and 2 at 2.69 Å)", "S2": "3 Sc (1 at 2.56 and 2 at 2.61 Å), 2 Li at 2.74 Å and 1 Na at 2.76 Å", "S3": "3 Sc (2 at 2.56 and 1 at 2.60 Å), 2 Na at 2.76 Å and 1 Li at 2.77 Å"}, "shortest_distances_of_other_pairs_Å": {"Li–Li": 3.65, "Sc–Sc": 3.72, "Na–Na": 3.72, "Na–Li": 3.76, "Li–Sc": 3.76, "Na–Sc": 3.79}, "lowest_mixture_of_other_formulas": [{"formula": "LiScS2", "space_group": "R-3m", "share_of_atoms": 0.667, "formation_energy_eV_per_atom": -2.023, "structure_is_from": "the Materials Project"}, {"formula": "NaScS2", "space_group": "R-3m", "share_of_atoms": 0.333, "formation_energy_eV_per_atom": -2.018, "structure_is_from": "the Materials Project"}], "energy_above_that_mixture_meV_per_atom": 10}, "structure": {"cell": {"a": 16.499, "b": 3.72, "c": 7.589, "beta": 104.89}, "sites": [["Na", "2a", 0, 0, 0], ["Li", "4i", 0.331, 0, 0.6627], ["Sc", "2c", 0, 0, 0.5], ["Sc", "4i", 0.3328, 0, 0.1683], ["S", "4i", 0.1637, 0, 0.5908], ["S", "4i", 0.1725, 0, 0.075], ["S", "4i", 0.4958, 0, 0.2655]], "relaxed_in": "r²SCAN", "before_relaxation": {"source": "a calculated one from the Alexandria database", "space_group": "C2/m", "cell": {"a": 16.552, "b": 3.725, "c": 7.615, "beta": 105.06}, "sites": [["Na", "2a", 0, 0, 0], ["Li", "4i", 0.3312, 0, 0.6631], ["Sc", "2c", 0, 0, 0.5], ["Sc", "4i", 0.3328, 0, 0.1687], ["S", "4i", 0.1638, 0, 0.5903], ["S", "4i", 0.1726, 0, 0.0752], ["S", "4i", 0.4959, 0, 0.266]]}}, "notes_on_the_results": {"notes": ["Through its 6 S, Na shares edges with 2 Na, 4 Li and 6 Sc, and corners with 6 Sc. Through its 6 S, Li shares edges with 2 Na, 4 Li and 6 Sc, and corners with 6 Sc. Through its 6 S, Sc1 shares edges with 2 Na, 4 Li and 6 Sc, and corners with 4 Na and 2 Li. Through its 6 S, Sc2 shares edges with 2 Na, 4 Li and 6 Sc, and corners with 1 Na and 5 Li.", "The formation energy is relative to bcc Na, bcc Li, hcp Sc (ferromagnetic in r²SCAN, unlike the real metal; the moments lower that metal by about 40 meV per Sc atom) and orthorhombic S₈.", "No moments survive from a start with parallel spins.", "The band gap is indirect, from Γ to the zone-boundary point k = (1, 0, 0). The least direct gap lies at a point near k = (0.19, 0, 0). Here k is in the reciprocal axes of the conventional cell."]}, "run_times": {"relaxation_and_ground_state": ["The learned potential PET-MAD, first guess at the structure, which DFT may not use (12 atoms): 11 s on 4 vCPUs (AMD EPYC).", "r²SCAN single point, 2 runs (12 atoms): 13 s (36 k-points, spin-polarised) and 15 s (200 k-points) on 4 vCPUs (Intel Xeon).", "r²SCAN relaxation (12 atoms, 36 k-points, 4 steps): 12 s on 4 vCPUs (Intel Xeon).", "r²SCAN single point with band energies (12 atoms, 36 k-points, bands at 108 k-points): 8 s on 16 vCPUs (Intel Xeon).", "r²SCAN single point with band energies, 2 runs (12 atoms, 36 k-points): 8 s (bands at 10 k-points) and 27 s (bands at 43 k-points) on 4 vCPUs (Intel Xeon).", "Together these used 7.9 vCPU-minutes."]}}